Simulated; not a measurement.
{"formula": "BN", "space_group": "F-43m", "property": "relaxed structure and ground state", "method": {"name": "revPBE", "program": "dft", "in_general": "The crystal is relaxed with density functional theory in a plane-wave PAW code, using revPBE, a GGA functional, with spin. DFT starts from a learned potential's guess (PET-MAD or PET-OMat) where that lies near the starting structure, and from the starting structure too where the guess goes far. A few collinear magnetic orders are tried wherever a moment survives, and the relaxation keeps the starting symmetry unless such an order lowers it. All this is at 0 K, for perfectly ordered crystals, without zero-point energy, spin–orbit coupling, a Hubbard U or long-range dispersion forces."}, "values": {"volume_Å3_per_atom": 6.02, "density_g_per_cm3": 3.42, "formation_energy_eV_per_atom": -1.03, "band_gap_eV": 4.47, "least_direct_gap_eV": 8.78, "magnetic_order": "none"}, "structure": {"cell": {"a": 3.639}, "sites": [["B", "4a", 0, 0, 0], ["N", "4c", 0.25, 0.25, 0.25]], "relaxed_in": "revPBE", "starting_structure": "a measured one from the Crystallography Open Database", "before_relaxation": {"space_group": "F-43m", "cell": {"a": 3.615}, "sites": [["B", "4a", 0, 0, 0], ["N", "4c", 0.25, 0.25, 0.25]]}}, "measured": ["Measured at an unlisted temperature: a = 3.615 Å (Wyckoff, Crystal Structures, volume 1, 1963; COD 9008834). That crystal was made under high pressure. The relaxed volume is 2.0% larger."], "notes_on_the_results": {"notes": ["Relaxed BN: space group F-43m, 2 atoms in the primitive cell, 6.02 Å³ per atom, 3.42 g/cm³", "Neighbours: B has 4 N at 1.58 Å. N has 4 B at 1.58 Å.", "Formation energy: −1.030 eV per atom, from α-rhombohedral B (space group R-3m) and N₂ molecules.", "Magnetism: no moments survive from a start with parallel spins.", "Band gap (revPBE): 4.47 eV, indirect, from Γ to X. The least direct gap is 8.78 eV, at Γ."]}, "run_times": {"this_calculation": ["revPBE single point, 2 runs (2 atoms): 2 s (14×14×14 k-mesh) and 3 s (9×9×9 k-mesh, spin-polarised) on 4 vCPUs (Intel Xeon).", "revPBE relaxation (2 atoms, 9×9×9 k-mesh, 5 steps): 8 s on 4 vCPUs (Intel Xeon).", "revPBE single point with band energies, 2 runs (2 atoms, 9×9×9 k-mesh): 1 s (bands at 145 k-points) and 2 s (bands at 5 k-points) on 4 vCPUs (Intel Xeon).", "Together these used 64 vCPU-seconds."]}}